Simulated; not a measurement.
{"formula": "MnRu2Rh9", "space_group": "P-1", "property": "Bader charges", "method": {"name": "r²SCAN, with Bader's analysis of the density", "program": "our DFT code", "known_error": "In our tests on over 100 crystals, our DFT code's and VASP's mean charges of an element differed by 0.01 e in the median, and by about 0.3 e at most, in perchlorates, where our DFT code's match a calculation with all the electrons."}, "notes": ["Sites are numbered by element in the order of the structure's list, and are given only where an element's atoms differ by 0.05 e or more.", "A Bader charge is not an oxidation state: in a salt it's usually smaller, and in an alloy it also counts how the atoms share the space.", "Our own script averages the atoms' charges, and gives any maximum of the density on a bond between two like atoms of a non-metal or metalloid to those atoms.", "Electrons between the atoms, as in an electride, count as an atom's unless the density has a maximum there.", "The remaining notes are on the crystal's structure and ground state.", "r²SCAN can give a metal moments that are too large, or that the real one lacks, and can choose the wrong order."], "structure": {"cell": {"a": 4.652, "b": 5.992, "c": 6.012, "alpha": 84.25, "beta": 82.43, "gamma": 82.6}, "sites": [["Mn", "1a", 0, 0, 0], ["Ru", "2i", 0.2513, 0.9166, 0.5774], ["Rh", "1h", 0.5, 0.5, 0.5], ["Rh", "2i", 0.003, 0.6718, 0.3321], ["Rh", "2i", 0.2489, 0.5859, 0.9147], ["Rh", "2i", 0.2512, 0.2464, 0.2528], ["Rh", "2i", 0.4964, 0.165, 0.8316]], "relaxed_in": "r²SCAN", "starting_structure": "a calculated one from the Alexandria database"}, "values": {"mean_charges_e": {"Mn": 0.86, "Ru": 0.12, "Rh": -0.12}, "charges_of_unlike_sites_e": {"Rh1": -0.04, "Rh2": -0.1, "Rh3": -0.12, "Rh4": -0.14, "Rh5": -0.16}, "mean_basin_volumes_Å3": {"Mn": 9.9, "Ru": 13.7, "Rh": 14.1}}, "ground_state": {"method": "r²SCAN", "program": "our DFT code", "energy_above_hull_meV_per_atom": 45, "magnetic_order": "antiferromagnetic"}, "run_times": {"this_property": ["Our DFT code, r²SCAN single point with Bader charges (24 atoms, 294 k-points, spin-polarised): 2.8 min on 16 vCPUs (AMD EPYC)."]}}